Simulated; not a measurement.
{"formula": "Ba2Ca2Sb2O", "space_group": "I4/mmm", "property": "lattice thermal conductivity", "of": {"temperature_K": 300}, "method": {"name": "the phonons' Boltzmann equation with three-phonon, four-phonon and isotope scattering, and wave-like tunnelling between branches, on forces from r²SCAN+rVV10", "program": "The DFT code, phono3py 4.13 and FourPhonon 1.3, with our own scripts for the force constants", "known_error": "In our test of r²SCAN near 300 K on 44 crystals that are bonded in three dimensions, it lay typically 13% above single crystals' measured values and 50% above polycrystals', and one in ten was off by a factor of 2."}, "notes": ["The crystal is taken as perfectly ordered, and any mixing of its elements on one kind of site, as in a solid solution, would usually lower the conductivity, and greatly if their masses differ widely.", "The conductivity is a mean over directions, for the perfect lattice as it is at 0 K, whether or not that survives to this temperature.", "The force constants were fitted to the forces in 98 randomly displaced supercells, with Born charges found by perturbation theory with r²SCAN.", "The strongest bonds set the cubic forces' share, which says little of a loosely held atom.", "The carriers' medians are weighted by the heat that each mode carries, and that of the free path needn't be the product of the other two. These medians follow whichever modes still carry the heat, so more scattering can raise them.", "The carriers' speed along a direction is only its part that way, and the figures that name no direction are of the mean.", "Branches are counted from the lowest at each wavevector.", "The phonons' mesh has 1,350 wavevectors, and a listed mode's share of the heat is that of all its equivalent wavevectors together. The modes nearest Γ also stand for the longer waves that the mesh misses, so their shares, and those of the lowest frequencies, depend on the mesh.", "Tunnelling between branches is in the conductivity, and is left out of the shares of the heat and of the medians.", "Wavevectors q are in the reciprocal axes of the conventional cell.", "The values leave out spin–orbit coupling.", "The remaining notes are on the crystal's structure and ground state.", "Without spin–orbit coupling, a narrow gap in r²SCAN+rVV10 of a compound of Sb, Te, Hg or Tl can be too wide as well as too narrow.", "With spin–orbit coupling a gap in r²SCAN+rVV10 is usually too narrow, so it needn't be nearer the real one than the gap without."], "values": {"conductivity_W_per_m_K": 3.4, "conductivity_by_axis_W_per_m_K": {"a": 4.2, "b": 4.2, "c": 1.7}, "isotopically_pure_conductivity_W_per_m_K": 3.4, "conductivity_in_100_nm_grains_W_per_m_K": 2.2, "conductivity_by_axis_within_one_100_nm_grain_W_per_m_K": {"a": 2.9, "b": 2.9, "c": 0.89}, "frequency_below_which_heat_is_carried_in_100_nm_grains_cm-1": {"50%": 60, "90%": 185}, "percent_of_heat_by_the_lowest_three_branches_in_100_nm_grains": 54, "lattice_thermal_diffusivity_mm2_per_s": 2.5, "isochoric_heat_capacity_MJ_per_m3_K": 1.32, "heat_carriers": {"median_free_path_nm": 31, "median_speed_km_per_s": 2.2, "median_lifetime_ps": 14, "percent_of_heat_capacity_that_carries_half_the_heat": 1.3}, "heat_carriers_along_the_best_direction": {"median_speed_km_per_s": 1.8, "median_lifetime_ps": 12, "percent_of_heat_capacity_that_carries_half_the_heat": 1.2}, "heat_carriers_along_the_worst_direction": {"median_speed_km_per_s": 1.5, "median_lifetime_ps": 22, "percent_of_heat_capacity_that_carries_half_the_heat": 0.15}, "frequency_below_which_heat_is_carried_cm-1": {"50%": 44, "90%": 153}, "percent_of_heat_by_frequency_cm-1": {"0 to 25": 26, "25 to 50": 31, "50 to 75": 16, "75 to 100": 9, "100 to 125": 5, "125 to 150": 3, "150 to 175": 3, "175 to 200": 2, "200 to 225": 2, "over 225": 4}, "percent_of_heat_by_branch": {"1": 27, "2": 23, "3": 18, "4": 4, "5": 4, "6": 5, "7 to 21": 19}, "modes_that_carry_the_most_heat": [{"branch": 1, "at": "q = (1/15, 0, 0)", "equivalent_wavevectors": 4, "frequency_cm-1": 10, "speed_km_per_s": 2.2, "lifetime_ps": 400, "percent_of_heat": 5.4}, {"branch": 3, "at": "q = (1/15, 0, 0)", "equivalent_wavevectors": 4, "frequency_cm-1": 19, "speed_km_per_s": 4.1, "lifetime_ps": 69, "percent_of_heat": 3.3}, {"branch": 2, "at": "q = (1/15, 0, 1/3)", "equivalent_wavevectors": 8, "frequency_cm-1": 20, "speed_km_per_s": 2.8, "lifetime_ps": 48, "percent_of_heat": 2.4}, {"branch": 2, "at": "q = (0, 0, 1/3)", "equivalent_wavevectors": 2, "frequency_cm-1": 13, "speed_km_per_s": 1.9, "lifetime_ps": 280, "percent_of_heat": 2.2}, {"branch": 1, "at": "q = (0, 0, 1/3)", "equivalent_wavevectors": 2, "frequency_cm-1": 13, "speed_km_per_s": 1.9, "lifetime_ps": 280, "percent_of_heat": 2.2}, {"branch": 3, "at": "q = (2/15, 1/15, 1/3)", "equivalent_wavevectors": 16, "frequency_cm-1": 49, "speed_km_per_s": 3.8, "lifetime_ps": 17, "percent_of_heat": 2.1}, {"branch": 1, "at": "q = (1/15, 1/15, 0)", "equivalent_wavevectors": 4, "frequency_cm-1": 14, "speed_km_per_s": 2.2, "lifetime_ps": 160, "percent_of_heat": 2.0}, {"branch": 3, "at": "q = (1/15, 1/15, 1/3)", "equivalent_wavevectors": 8, "frequency_cm-1": 36, "speed_km_per_s": 3.9, "lifetime_ps": 23, "percent_of_heat": 1.9}], "heat_capacity_weighted_anharmonic_linewidth_percent_of_frequency": 3.0, "cubic_forces_at_classical_thermal_displacements_percent_of_harmonic": 16, "four_phonon_percent_of_heat_carrying_phonons_scattering": 13, "tunnelling_percent_of_conductivity": 3}, "structure": {"cell": {"a": 4.881, "c": 17.634}, "sites": [["Ba", "4e", 0, 0, 0.1651], ["Ca", "4c", 0, 0.5, 0], ["Sb", "4e", 0, 0, 0.3732], ["O", "2a", 0, 0, 0]], "relaxed_in": "r²SCAN+rVV10", "starting_structure": "a calculated one, made by putting other elements into a structure from the Materials Project or the Crystallography Open Database and relaxing it with the learned potential PET-OMat"}, "ground_state": {"method": "r²SCAN+rVV10", "program": "dft", "energy_above_hull_meV_per_atom": 0, "magnetic_order": "none"}, "notes_on_the_results": {"notes": ["The conductivity would be 20% higher without four-phonon scattering, and 1% lower in the relaxation-time approximation.", "Our own correction for the longest sound waves, which phono3py's mesh samples poorly, gives 11% of the conductivity.", "The grains' walls are taken to scatter every phonon. The conductivity in grains includes 0.12 W/(m K) of tunnelling, which was calculated again with the walls' scattering added to the modes' widths. The values by axis within one grain include tunnelling.", "Tunnelling isn't calculated again for the mean values without four-phonon scattering and with one isotope of each element, but is held at 0.12 W/(m K).", "By the fitted force constants, the lowest optical mode at Γ is 62 cm⁻¹, moving the atoms mostly perpendicular to c, with 58% of its kinetic energy on Ba and 42% on Sb; and the lowest mode of the waves that double the cell, at the zone-boundary point q = (0, 0, 1), is 29 cm⁻¹, moving the atoms mostly perpendicular to c, with 45% of its kinetic energy on Sb, 38% on Ba and 14% on Ca. Under 40 cm⁻¹ the fit can be off by tens of cm⁻¹, and can hide a weak instability. A mode can be low because its atoms are heavy, so these shares needn't show which atom is held most loosely.", "A separate calculation of its harmonic spectrum, by frozen waves, found no imaginary mode at its own wavevectors."]}, "run_times": {"this_property": ["Drawing of randomly displaced supercells: 1 s on 4 vCPUs (AMD EPYC).", "r²SCAN+rVV10 single point, 86 runs: from 7 s (28 atoms, 2×2×2 k-mesh) to 24 s (35 atoms, 3×3×3 k-mesh) on 16 vCPUs, summing to 15 min.", "r²SCAN+rVV10 single point, 16 runs (21 atoms, 12 k-points): 17 to 23 s each on 4 vCPUs (AMD EPYC), summing to 5.3 min.", "r²SCAN DFPT permittivity and Born charges with their ground state (7 atoms, 243 k-points, further k-points of its own for the field's response): 36 s on 16 vCPUs (AMD EPYC).", "phono3py and FourPhonon, phonon Boltzmann transport with three-phonon scattering and randomly sampled four-phonon processes, after a fit of force constants to given forces (7 atoms, 1,350 three-phonon q-points): 3.4 min on 16 vCPUs (AMD EPYC).", "Together these used 5.5 vCPU-hours."]}}